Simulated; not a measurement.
{"property": "local vibrational modes of a defect", "host": "germanium", "formula": "Ge", "defect": "P on a site of Ge paired with a vacancy of Ge", "symbol": "P_Ge–v_Ge", "charge": "-3", "space_group_of_the_host": "Fd-3m", "series": ["Local modes of P on a site of Ge paired with another defect, in germanium", "Local modes of P_Ge–v_Ge in germanium, by charge", "Local modes of P_Ge–v_Ge(-3) across hosts"], "method": "Every value is calculated by DFT, and not measured, in the plane-wave PAW program VASP 6.6.1, and is in the meta-GGA r²SCAN unless it's under another method's name. The cell has 64 sites, on the measured lattice (at 298 K, doi:10.1107/S0021889875010965), with a shifted 2×2×2 k-mesh, a cutoff of 500 eV and the PAW files Ge_d and P_GW. Its charge has a uniform background, and its forces no correction for that. Each run began with a rough one in PBEsol, from neutral atoms, whose mismatch in charge can set off a BRMIX warning there. The form and spin that it starts from were the lowest at this charge in HSE06, in a search of many sites, shapes and spins in our DFT code, on an earlier build, in which this charge is stable for some Fermi levels. That leaves out states whose carrier spreads into the host's bands. Such a search misses a lower form in about 4% of cases. r²SCAN relaxed that start, and moved the light atom (P#1) by ±0.02 Å along three axes. The other force constants began as the perfect supercell's in r²SCAN, with guessed springs for new bonds. Those that a local mode needs were then calculated, by further moves along it, until at least 95% of it lay along calculated moves. That analysis is by our own code. To compare methods, r²SCAN, the screened hybrid HSE06 and the GGAs PBEsol and RPBE were each set to relax the defect in a cell of 64 sites with one k-point, and to move it there along the highest of those modes, up to three (only the highest of a degenerate set), allowing for a small change in their shape. All keep that one lattice. Each method's own would change its values. There is no dispersion term, spin–orbit coupling, temperature or zero-point expansion of the lattice.", "lab_check": "For modes of heavier atoms, r²SCAN passed a check against 45 measured lines in semiconductors, with none in an oxide. It found no mode for one. Its harmonic values of the rest were 2.0% off on average and 9% at worst, and its changes between defects in one host were 8% off, with the right sign in 269 of the 270 that were over 3%. HSE06 was about 2% off, and PBEsol and RPBE 3 to 4% too low. Over both H and heavier atoms, 45 isotope shifts were 4.6% off. Most of the measured lines were read in abstracts, reviews and tables, and no mode in a gap of the host's bands was among them.", "known_error": "No larger cell was tried in this host. In silicon, a cell of this size with this k-mesh mostly gave wavenumbers up to 3% lower than one of 216 sites, and another structure for H beside Pt or Ag. Harder PAW files at 950 eV changed 115 defects' modes by 0.5% on average and 7% at most. Moving every atom changed three defects' by at most 0.2%. A mode near a band's edge can count as local in one cell and not in another, and one can be missed if it's weakly localised, above all in a gap, or if it lies mostly on a displaced neighbour. Under 1,000 cm⁻¹ HSE06's values, which come from its forces, are now and then rough. ", "definitions": "A local mode here lies outside the perfect crystal's phonon bands (over 1% above their top, or in a gap and 2.5% clear of them), and has at least 30% of its kinetic energy on the light atoms and their neighbours. The defect's other atoms may have modes of their own, which are given apart, and only where they were calculated and lie over 2% above the bands. The point group is that of the atoms within about 3 Å of the defect, to 0.05 Å. Modes that it makes degenerate are given as one, at their mean, since the cell's shape and its k-points can split them, and can lower the point group too. Wavenumbers are harmonic unless they're called anharmonic, and are for each element's commonest isotope. Whether a mode shows in infrared absorption or Raman scattering isn't calculated. A light atom's force constants and own wavenumbers are with every other atom held, along its three principal axes, and aren't lines of a spectrum. Its quartiles are those of the wavenumbers among which its kinetic energy along that axis is shared once all atoms move. Inside the host's bands these are rough, since they rest mostly on the perfect crystal's force constants, and are no sharp lines. A small v is a vacancy.", "notes": ["In the search this charge was not stable in r²SCAN, so it may not occur in equilibrium."], "structure_in_r²SCAN": {"shape": "One P lies on a 4-fold site of Ge, with 3 Ge at 2.39 Å. A 4-fold site of Ge is empty, 2.35 Å from the P.", "point_group": "C3v", "atoms_Å": {"P#1": "0.000 0.000 0.000", "Ge#2": "1.267 -1.434 -1.433", "Ge#3": "-1.434 1.267 -1.433", "Ge#4": "-1.434 -1.434 1.266"}, "largest_force_left_eV/Å": 0.01}, "electrons_in_r²SCAN": {"net_spin_μB": 0, "least_gap_within_one_spin_at_the_k_point_eV": 0.39, "energies_of_other_net_spins_above_it_unrelaxed_with_64_sites_and_one_k_point_eV": {"2 μB": 0.52}}, "top_of_the_host's_phonon_bands_in_r²SCAN": "297 cm⁻¹, from the force constants of a perfect cell of 216 sites.", "local_modes": [{"r²SCAN_wavenumber_cm⁻¹": 330, "degeneracy": 2, "split_in_this_cell_into_cm⁻¹": [330, 330], "lies": "11% above the host's phonon bands", "shares_of_its_kinetic_energy": {"P#1": 0.72, "Ge#2": 0.08, "Ge#3": 0.08, "Ge#4": 0.08}, "by_method_with_64_sites_and_one_k_point_cm⁻¹": {"r²SCAN": 341, "HSE06": 348, "PBEsol": 326, "RPBE": 333}, "methods'_range_as_%_of_their_mean": 6.4}], "light_atoms_in_r²SCAN": [{"atom": "P#1", "neighbours_Å": {"Ge#2": 2.391, "Ge#3": 2.391, "Ge#4": 2.391}, "principal_axes": [{"axis": "0.79 -0.57 -0.21", "force_constant_eV/Å²": 9.88, "own_wavenumber_cm⁻¹": 294, "quartiles_cm⁻¹": [270, 330, 330]}, {"axis": "0.21 0.58 -0.79", "force_constant_eV/Å²": 9.87, "own_wavenumber_cm⁻¹": 294, "quartiles_cm⁻¹": [270, 330, 330]}, {"axis": "-0.58 -0.58 -0.58", "force_constant_eV/Å²": 5.55, "own_wavenumber_cm⁻¹": 221, "quartiles_cm⁻¹": [150, 230, 260]}]}], "bonds_by_method_with_64_sites_and_one_k_point_Å": {"mean from P#1 to Ge#2, Ge#3 and Ge#4": {"r²SCAN": 2.387, "HSE06": 2.384, "PBEsol": 2.395, "RPBE": 2.395}}, "host_crystal": {"primitive_cell_Å": ["0.0000 2.8289 -2.8289", "-2.8285 -2.8288 0.0000", "0.0000 2.8289 2.8289"], "supercell_matrices": {"64 sites": [[2, 4, 2], [2, 0, 2], [2, 0, -2]]}}, "run_times": ["r²SCAN relaxation, force constants and local modes, in VASP, in the small cell, on a 2×2×2 k-mesh (63 atoms): 3,384 s on 32 vCPUs (Intel Xeon).", "r²SCAN relaxation and displacements, in VASP, in the small cell (63 atoms): 993 s on 16 vCPUs (Intel Xeon).", "HSE06 relaxation and displacements, in VASP, in the small cell (63 atoms): 1,685 s on 32 vCPUs (AMD EPYC).", "PBEsol relaxation and displacements, in VASP, in the small cell (63 atoms): 450 s on 16 vCPUs (AMD EPYC).", "RPBE relaxation and displacements, in VASP, in the small cell (63 atoms): 427 s on 16 vCPUs (Intel Xeon).", "r²SCAN single point at another spin, in VASP, in the small cell (63 atoms): 121 s on 32 vCPUs (AMD EPYC)."]}